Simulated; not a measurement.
{"formula": "Zn3Ga2Se6", "space_group": "R3", "property": "Raman spectrum", "method": {"name": "harmonic modes at Γ, from force constants, Born charges and Raman tensors by perturbation theory in r²SCAN, with Placzek's formula for a powder's areas at 532 nm and 300 K, off resonance", "program": "The DFT code, with our own scripts for the modes, their symmetries and their areas", "known_error": "In our tests on 40 insulators, half of 110 measured Raman lines were met within 1.4%, and nine in ten within 7%; the line of largest area was the one that is measured strongest in 8 of 10 crystals (whose spectra we took from memory), and no efficiency was set against a measured one."}, "notes": ["Strongest means of largest area. Widths aren't calculated, and a narrow line may stand taller.", "Only a few kinds of bond are examined in naming a mode's motion, so it may also stretch others.", "Stability away from Γ wasn't calculated.", "The remaining notes are on the crystal's structure and ground state.", "The gap in r²SCAN is typically 20 to 30% too narrow, by our tests."], "caution": "Some of these results are doubtful; see the notes after them.", "structure": {"cell": {"a": 6.867, "c": 19.353}, "sites": [["Zn", "9b", 0.0062, 0.315, 0], ["Ga", "3a", 0, 0, 0.1646], ["Ga", "3a", 0, 0, 0.5009], ["Se", "3a", 0, 0, 0.2908], ["Se", "3a", 0, 0, 0.6273], ["Se", "3a", 0, 0, 0.9475], ["Se", "9b", 0.0045, 0.3365, 0.4604]], "relaxed_in": "r²SCAN", "starting_structure": "a calculated one, made by putting other elements into a structure from the Materials Project or the Crystallography Open Database and relaxing it with the learned potential PET-OMat"}, "values": {"lines_allowed_by_symmetry": 20, "strongest_line_cm-1": 126, "strongest_line_percent_of_area": 42, "strongest_line_efficiency_1e-9_per_cm_per_sr": 1100, "total_efficiency_1e-9_per_cm_per_sr": 2600, "lines": [{"frequency_cm-1": 55, "symmetry": "E", "area_percent_of_strongest": 5, "kinetic_energy_and_motion": "Se 54%, Zn 27%, Ga 19%"}, {"frequency_cm-1": 72, "symmetry": "E", "area_percent_of_strongest": 4, "kinetic_energy_and_motion": "Zn 48%, Se 46%"}, {"frequency_cm-1": 76, "symmetry": "A", "area_percent_of_strongest": 6, "kinetic_energy_and_motion": "Se 58%, Ga 22%, Zn 19%"}, {"frequency_cm-1": 81, "symmetry": "A", "area_percent_of_strongest": 17, "kinetic_energy_and_motion": "Se 52%, Ga 28%, Zn 20%"}, {"frequency_cm-1": 92, "symmetry": "E", "area_percent_of_strongest": 4, "kinetic_energy_and_motion": "Zn 66%, Se 32%"}, {"frequency_cm-1": 111, "symmetry": "E", "area_percent_of_strongest": 19, "kinetic_energy_and_motion": "Se 58%, Ga 39%"}, {"frequency_cm-1": 126, "symmetry": "A", "area_percent_of_strongest": 100, "kinetic_energy_and_motion": "Se 80%, Zn 18%"}, {"frequency_cm-1": 161, "symmetry": "A", "area_percent_of_strongest": 15, "kinetic_energy_and_motion": "Zn 69%, Se 24%; stretches Zn–Se"}, {"frequency_cm-1": 174, "symmetry": "E", "area_percent_of_strongest": 5, "kinetic_energy_and_motion": "Se 80%, Zn 18%; stretches Zn–Se"}, {"frequency_cm-1": 180, "symmetry": "A", "area_percent_of_strongest": 18, "kinetic_energy_and_motion": "Zn 61%, Se 34%; stretches Zn–Se"}, {"frequency_cm-1": 187, "symmetry": "E", "area_percent_of_strongest": 5, "kinetic_energy_and_motion": "Se 69%, Zn 28%; stretches Zn–Se"}, {"frequency_cm-1": 197, "symmetry": "A", "area_percent_of_strongest": 4, "kinetic_energy_and_motion": "Se 85%"}, {"frequency_cm-1": 202, "symmetry": "E", "area_percent_of_strongest": 5, "kinetic_energy_and_motion": "Se 63%, Zn 36%; stretches Zn–Se"}, {"frequency_cm-1": 203, "symmetry": "A", "area_percent_of_strongest": "<1", "kinetic_energy_and_motion": "Se 93%; stretches Ga–Se"}, {"frequency_cm-1": 228, "symmetry": "A", "area_percent_of_strongest": "<1", "kinetic_energy_and_motion": "Ga 51%, Se 46%; stretches Ga–Se"}, {"frequency_cm-1": 234, "symmetry": "A", "area_percent_of_strongest": 1, "kinetic_energy_and_motion": "Ga 45%, Se 32%, Zn 23%; stretches Ga–Se"}, {"frequency_cm-1": 236, "symmetry": "E", "area_percent_of_strongest": 2, "kinetic_energy_and_motion": "Ga 54%, Se 44%; stretches Ga–Se"}, {"frequency_cm-1": 238, "symmetry": "A", "area_percent_of_strongest": 22, "kinetic_energy_and_motion": "Zn 48%, Se 35%, Ga 17%; stretches Zn–Se"}, {"frequency_cm-1": 242, "symmetry": "E", "area_percent_of_strongest": 5, "kinetic_energy_and_motion": "Se 51%, Ga 38%; stretches Ga–Se"}, {"frequency_cm-1": 249, "symmetry": "E", "area_percent_of_strongest": 3, "kinetic_energy_and_motion": "Se 44%, Zn 36%, Ga 20%; stretches Zn–Se"}], "optical_modes_by_where_symmetry_allows_them": {"Raman and infrared": "10A + 10E"}, "mean_electronic_permittivity": 6.47}, "ground_state": {"method": "r²SCAN", "program": "dft", "energy_above_hull_meV_per_atom": 23, "magnetic_order": "none"}, "notes_on_the_results": {"notes": ["In the vibration at 126 cm⁻¹, with the largest move of an atom taken as 0.1 Å, the first-order changes of length include +0.01 to +0.05 Å for Zn–Se (2.37 to 2.52 Å long, and changing most at 2.52) and 0.00 to +0.05 Å for Ga–Se (2.42 to 2.45 Å long, and changing most at 2.43).", "For the three strongest lines, the sites with at least 15% of the kinetic energy are: Se4 (62%), Zn (18%) and Se3 (17%) in the A line at 126 cm⁻¹; Zn (48%) in the A line at 238 cm⁻¹; Se4 (56%), Ga1 (21%) and Ga2 (18%) in the E line at 111 cm⁻¹. An element's sites are numbered in the structure's order.", "With a least direct gap of only 1.73 eV in r²SCAN, the Raman strengths are rough, and in our test a gap of 1.2 eV gave ZnO the wrong strongest line. They grow fast as a gap narrows, so any error in the gap shows in them, and a laser of 2.33 eV that is near the real gap, or above it, gives other strengths, by resonance.", "Polar modes are given at their transverse frequencies, with only the Raman area that is scattered within about 15 cm⁻¹ of those. Their longitudinal and oblique waves scatter at other frequencies, up to 271 cm⁻¹, and are left out of the lines, the total and the shares."]}, "run_times": {"this_property": ["r²SCAN DFPT Γ-point phonons, permittivity and Born charges with their ground state (11 atoms, 4×4×4 k-mesh, further k-points of its own for the field's response): 82 s on 16 vCPUs (AMD EPYC).", "r²SCAN DFPT Raman tensors and χ⁽²⁾ with their ground state (11 atoms, 4×4×4 k-mesh, 6×6×6 k-mesh for the density and further k-points of its own for the field's response): 6.1 min on 16 vCPUs (AMD EPYC).", "Together these used 2.0 vCPU-hours."]}}